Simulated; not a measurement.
{"formula": "Ca6Zn2Sn", "space_group": "Immm", "property": "Mössbauer parameters", "of": {"nucleus": "119Sn"}, "method": {"name": "r²SCAN", "program": "dft", "known_error": "In our tests its isomer shifts missed 27 measured ones by 0.12 mm/s on average, and its splittings were typically a quarter off, and too large for tin(II)."}, "notes": ["The parameters are for atoms at rest. Velocities are for the γ ray of 23.87 keV. The splitting has the sign of eQVzz, for the excited level's tabulated quadrupole moment Q of −132 mb (Stone, IAEA, INDC(NDS)-0833, 2021). A site's number counts its element's sites in the structure's order.", "The isomer shift is against CaSnO₃ or SnO₂, from the density at the nucleus by a straight line that is fitted to the measured shifts of 27 sites. How well it ranks similar crystals hasn't been tested.", "Spin–orbit coupling is left out, which can move the gradients at and beside Sn. In our tests it moved some heavy elements' by next to nothing, and Bi's in Bi₂Se₃ by over half.", "Where the asymmetry is near 1, the signs and Vzz's axis say little."], "structure": {"cell": {"a": 10.167, "b": 10.297, "c": 10.563}, "sites": [["Ca", "8l", 0, 0.2966, 0.2449], ["Ca", "8m", 0.2128, 0, 0.1752], ["Ca", "8n", 0.2722, 0.3178, 0], ["Zn", "4g", 0, 0.1302, 0], ["Zn", "4i", 0, 0, 0.3837], ["Sn", "2b", 0, 0.5, 0.5], ["Sn", "2d", 0.5, 0, 0.5]], "relaxed_in": "r²SCAN", "starting_structure": "a calculated one from the Alexandria database"}, "values": {"sites": {"Sn1": {"isomer_shift_mm_per_s": 1.82, "quadrupole_splitting_mm_per_s": 0.64, "Vzz_1e21_V_per_m2": -6.8, "asymmetry": 0.93, "Vzz_axis": "along c"}, "Sn2": {"isomer_shift_mm_per_s": 1.98, "quadrupole_splitting_mm_per_s": 0.41, "Vzz_1e21_V_per_m2": -4.73, "asymmetry": 0.45, "Vzz_axis": "along a"}}, "mean_isomer_shift_mm_per_s": 1.9}, "ground_state": {"method": "r²SCAN", "program": "dft", "energy_above_hull_meV_per_atom": 26, "magnetic_order": "none"}, "notes_on_the_results": {"notes": ["By Löwdin's projections, Sn1's valence shell holds 1.50 s and 3.74 p electrons, of which the p orbital along the axis of Vzz holds 1.29 electrons, and the two across it 1.22 each on average; Sn2's valence shell holds 1.52 s and 3.63 p electrons, of which the p orbital along the axis of Vzz holds 1.23 electrons, and the two across it 1.20 each on average. These counts move charge from anions to cations, so they compare only between sites with like neighbours, and to about 0.03 electron. In our tests an imbalance of under 0.2 electron followed the gradient poorly. In a few test crystals an s electron was worth about +3.6 mm/s of shift, and a p electron −0.4."]}, "run_times": {"this_property": ["r²SCAN single point with electric field gradients, 2 runs (18 atoms): 20 s (192 k-points) and 27 s (7×7×7 k-mesh) on 16 vCPUs (AMD EPYC).", "r²SCAN single point (18 atoms, 192 k-points): 28 s on 16 vCPUs (AMD EPYC).", "Together these used 20 vCPU-minutes."]}}